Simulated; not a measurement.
{"formula": "Ga2TeSe2", "space_group": "Cc", "property": "Bader charges", "method": {"name": "r²SCAN+rVV10, with Bader's analysis of the density", "program": "our DFT code", "known_error": "In our tests on over 100 crystals, our DFT code's and VASP's mean charges of an element differed by 0.01 e in the median, and by about 0.3 e at most, in perchlorates, where our DFT code's match a calculation with all the electrons."}, "notes": ["Sites are numbered by element in the order of the structure's list, and are given only where an element's atoms differ by 0.05 e or more.", "A Bader charge is not an oxidation state: in a salt it's usually smaller, and in an alloy it also counts how the atoms share the space.", "Our own script averages the atoms' charges, and gives any maximum of the density on a bond between two like atoms of a non-metal or metalloid to those atoms.", "The values leave out spin–orbit coupling.", "The remaining notes are on the crystal's structure and ground state.", "The gap in r²SCAN+rVV10 is typically 20 to 30% too narrow, by our tests.", "With spin–orbit coupling a gap in r²SCAN+rVV10 is usually too narrow, so it needn't be nearer the real one than the gap without."], "caution": "The crystal's structure or ground state is in some doubt; see the notes after the results.", "values": {"mean_charges_e": {"Ga": 0.93, "Te": -0.41, "Se": -0.72}, "charges_of_unlike_sites_e": {"Ga1": 0.89, "Ga2": 0.97}, "mean_basin_volumes_Å3": {"Ga": 15.8, "Te": 37.0, "Se": 33.1}}, "structure": {"cell": {"a": 12.105, "b": 6.784, "c": 7.594, "beta": 120.13}, "sites": [["Ga", "4a", 0, 0.0674, 0], ["Ga", "4a", 0.1502, 0.4066, 0.4841], ["Te", "4a", 0.3552, 0.3719, 0.1041], ["Se", "4a", 0.022, 0.4149, 0.1091], ["Se", "4a", 0.1988, 0.0887, 0.6223]], "relaxed_in": "r²SCAN+rVV10", "starting_structure": "a calculated one from the Open Quantum Materials Database"}, "ground_state": {"method": "r²SCAN+rVV10", "program": "our DFT code", "energy_above_hull_meV_per_atom": 29, "magnetic_order": "none"}, "notes_on_the_results": {"notes": ["The remaining notes are on the crystal's structure and ground state.", "The crystal lies 29 meV per atom above another structure of this formula, one from the Materials Project in space group I4_1md."]}, "run_times": {"this_property": ["Our DFT code, r²SCAN+rVV10 single point with Bader charges (10 atoms, 144 k-points): 19 s on 16 vCPUs (AMD EPYC)."]}}